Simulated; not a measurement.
{"formula": "PbMoO4", "space_group": "I4_1/a", "property": "the elastic constants, and the bulk, shear and Young's moduli", "method": {"name": "small strains, starting from the crystal as relaxed in LDA", "program": "our DFT code", "run_in": "LDA", "as_run": ["Our DFT code strained the relaxed crystal, in LDA."], "in_general": "The cell is strained slightly along each independent direction, its atoms are relaxed, and the elastic constants are read from the stresses, in the ground state's own method and magnetic order. The moduli are Hill's means for a dense polycrystal at 0 K. They say how a perfect crystal gives at first, and nothing of when it yields or breaks. Our DFT code, VASP or ABINIT gives the forces and stresses, and our own scripts fit the constants to them. Outside our DFT code they also relax the atoms, and they correct VASP's stress for its cutoff."}, "notes": ["Our DFT code strained the relaxed crystal, in LDA."], "values": {"bulk_modulus_in_GPa": 83, "shear_modulus_in_GPa": 28, "Young's_modulus_in_GPa": 75}, "structure": {"origin_choice": 2, "cell": {"a": 5.371, "c": 11.711}, "sites": [["Pb", "4a", 0, 0.25, 0.125], ["Mo", "4b", 0, 0.25, 0.625], ["O", "16f", 0.1468, 0.0178, 0.7086]], "relaxed_in": "LDA", "starting_structure": "a measured one from the Crystallography Open Database"}, "notes_on_the_results": {"notes": ["Elastic constants in GPa (atoms relaxed under strains of about 1%, x along a and y in the plane of a and b): C₁₁ = 126, C₁₂ = 83.2, C₁₃ = 59.8, C₃₃ = 104, C₄₄ = 26.9, C₆₆ = 47.1, C₁₆ = −15.4.", "A polycrystal, by Hill's mean: bulk modulus 83.4 GPa, shear modulus 27.8 GPa, Young's modulus 75.1 GPa, Poisson's ratio 0.35."]}, "run_times": {"this_calculation": ["Our DFT code, LDA relaxation in a fixed cell for the elastic constants, 4 runs (12 atoms, 128 k-points): from 13 s (5 steps) to 45 s (7 steps) on 16 vCPUs (Intel Xeon), summing to 1.8 min.", "Our DFT code, LDA relaxation in a fixed cell for the elastic constants (12 atoms, 128 k-points, 1 step): 3 s on 4 vCPUs (Intel Xeon).", "Together these used 29 vCPU-minutes."]}}